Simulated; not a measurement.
{"formula": "Rb4ScNp3S8", "space_group": "R-3m", "property": "Bader charges", "method": {"name": "r²SCAN+rVV10, with Bader's analysis of the density", "program": "our DFT code", "known_error": "In our tests on over 100 crystals, our DFT code's and VASP's mean charges of an element differed by 0.01 e in the median, and by about 0.3 e at most, in perchlorates, where our DFT code's match a calculation with all the electrons."}, "notes": ["A Bader charge is not an oxidation state: in a salt it's usually smaller, and in an alloy it also counts how the atoms share the space.", "Our own script averages the atoms' charges, and gives any maximum of the density on a bond between two like atoms of a non-metal or metalloid to those atoms.", "The values leave out spin–orbit coupling.", "The remaining notes are on the crystal's structure and ground state.", "A partly filled 5f shell has several states in r²SCAN, and a calculation can end in one that is up to 0.1 eV per atom above the lowest, with another gap and another ranking of the magnetic orders.", "The ground state's moments on neptunium are the spins alone, without the orbital moments that spin–orbit coupling brings. The real moments on neptunium, and their order, may be quite different, or they may vanish.", "r²SCAN puts the filled 5f levels of neptunium too high and the empty ones too low, so the real gap may be much wider than r²SCAN's.", "The ground state's two gaps alone don't show whether spin–orbit coupling has inverted the bands.", "With spin–orbit coupling a gap in r²SCAN+rVV10 is usually too narrow, unless the bands are inverted, so it needn't be nearer the real one than the gap without.", "r²SCAN+rVV10 can choose the wrong magnetic order, or give one to a crystal that really has none."], "caution": "The crystal's structure or ground state is in some doubt; see the notes after the results.", "structure": {"cell": {"a": 8.183, "c": 22.739}, "sites": [["Rb", "3a", 0, 0, 0], ["Rb", "9e", 0.5, 0, 0], ["Sc", "3b", 0, 0, 0.5], ["Np", "9d", 0.5, 0, 0.5], ["S", "6c", 0, 0, 0.2328], ["S", "18h", 0.1583, 0.8417, 0.5637]], "relaxed_in": "r²SCAN+rVV10", "starting_structure": "a calculated one from the Alexandria database"}, "values": {"mean_charges_e": {"Rb": 0.79, "Sc": 1.89, "Np": 1.87, "S": -1.34}, "mean_basin_volumes_Å3": {"Rb": 27.4, "Sc": 10.9, "Np": 21.2, "S": 31.9}}, "ground_state": {"method": "r²SCAN+rVV10", "program": "our DFT code", "energy_above_hull_meV_per_atom": 12, "magnetic_order": "ferromagnetic", "kind_of_order_is_decided_in_this_method": false}, "notes_on_the_results": {"notes": ["The remaining notes are on the crystal's structure and ground state.", "The magnetic order is undecided, since the lowest states are too close to rank with confidence.", "The gap depends on the order: in r²SCAN+rVV10 and on the same k-points, another state, with opposed spins and no net moment, has a gap that is 0.12 eV wider."]}, "run_times": {"this_property": ["Our DFT code, r²SCAN+rVV10 single point with Bader charges (16 atoms, 98 k-points, spin-polarised): 5.2 min on 16 vCPUs (Intel Xeon)."]}}